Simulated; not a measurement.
{"formula": "La2Si2O7", "space_group": "C2/m", "property": "surface energy and band edges", "of": {"face": "(0 1 0)", "termination": "La, with 2 O at 0.53 Å beneath it as cut"}, "method": {"name": "r²SCAN on a slab, with HSE06 for the band edges that are marked so", "program": "dft", "known_error": "In our tests on ten faces, ionisation energies were on average 0.4 eV off in HSE06 and 0.8 in r²SCAN, and up to 1.1 and 1.7 too low (MgO), and seven faces' affinities 0.3 and 0.4 eV off on average, and up to 0.9 and 1.2; the surface energy is untested."}, "notes": ["The band edges are the crystal's own, and leave out the face's states in the gap.", "The cut breaks 11.7 La–O (2.41 Å) bonds per nm², for the two new faces together.", "The slab is bare and stoichiometric. A learned potential (PET-OMat) chose its cut and starting positions, from which r²SCAN relaxed it, with its middle held. A reconstruction may have been missed.", "The remaining notes are on the crystal's structure and ground state.", "The gap in r²SCAN is typically 20 to 30% too narrow, by our tests."], "caution": "The crystal's structure or ground state is in some doubt; see the notes after the results.", "structure": {"cell": {"a": 7.269, "b": 9.497, "c": 4.771, "beta": 100.81}, "sites": [["La", "4g", 0, 0.3029, 0], ["Si", "4i", 0.2116, 0, 0.4194], ["O", "2c", 0, 0, 0.5], ["O", "4i", 0.3647, 0, 0.7146], ["O", "8j", 0.2344, 0.1415, 0.2347]], "relaxed_in": "r²SCAN", "starting_structure": "a calculated one from the Alexandria database", "slab": {"atoms": 55, "thickness_A": 23.7, "surface_cell": {"a": 4.77, "b": 7.27, "gamma": 79.2}}}, "values": {"surface_energy_J_per_m2": 1.05, "ionisation_energy_eV": 4.99, "electron_affinity_eV": -0.1, "ionisation_energy_hse06_eV": 5.69, "electron_affinity_hse06_eV": -0.54, "filled_surface_states_above_valence_top_eV": 0.17, "tensile_surface_stress_averaged_over_directions_N_per_m": 1.2, "outer_atoms_move_out_from_slab_middle_A": {"La": -0.26}}, "ground_state": {"method": "r²SCAN", "program": "dft", "energy_above_hull_meV_per_atom": 62, "magnetic_order": "none"}, "notes_on_the_results": {"notes": ["The slab's lowest empty level lies 0.6 eV below the crystal's conduction band. It isn't counted as a state of the face, since it is bound by under 0.7 eV, if at all, and so probably spreads into the vacuum.", "The remaining notes are on the crystal's structure and ground state.", "The crystal lies 62 meV per atom above another structure of this formula, in space group P4_1."]}, "run_times": {"this_property": ["The learned potential PET-OMat, first guess at the structure, which DFT may not use (11 atoms): 8 s on 4 vCPUs (AMD EPYC).", "The learned potential PET-OMat, screening and relaxations of candidate slabs, 3 runs (at most 128 atoms): from 64 s (1 face) to 11 min (13 faces) on 16 vCPUs (AMD EPYC), summing to 14 min.", "r²SCAN relaxation in a fixed cell, 6 runs (cell with vacuum): from 10 s (33 atoms, 12 k-points, 6 steps) to 51 s (88 atoms, 6 k-points, 10 steps) on 16 vCPUs, summing to 2.6 min.", "r²SCAN single point, 7 runs (cell with vacuum): from 7 s (55 atoms, 4 k-points) to 27 s (55 atoms, 15 k-points) on 16 vCPUs, summing to 1.9 min.", "r²SCAN single point, 5 runs: from 11 s (11 atoms, 66 k-points) to 22 s (33 atoms, 6 k-points, cell with vacuum) on 4 vCPUs (Intel Xeon), summing to 79 s.", "r²SCAN single point with band energies, 3 runs (cell with vacuum): from 44 s (33 atoms, 20 k-points, bands at 38 k-points) to 1.8 min (88 atoms, 6 k-points, bands at 17 k-points) on 16 vCPUs (Intel Xeon), summing to 3.2 min.", "r²SCAN single point with band energies, 2 runs (11 atoms, bands at 1 k-point): 9 s (36 k-points) and 10 s (54 k-points) on 4 vCPUs (Intel Xeon).", "HSE06 single point with band energies (11 atoms, 36 k-points, bands at 3 k-points): 14 s on 16 vCPUs (Intel Xeon).", "HSE06 single point, 3 runs (cell with vacuum): from 14 s (33 atoms, 6 k-points) to 1.7 min (55 atoms, 4 k-points) on 16 vCPUs, summing to 2.5 min.", "Together these used 6.7 vCPU-hours.", "These runs were for 3 cuts of its faces together."]}}